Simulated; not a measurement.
{"formula": "Ag5Cl5F2", "space_group": "C2/m", "property": "plasma frequency and Fermi velocity", "method": {"name": "r²SCAN", "program": "The DFT code and BoltzTraP2 26.3.1", "known_error": "In our tests on 28 metals, its plasma frequencies missed the measured ones by 13% in the median and were mostly too high, most of all in the magnets Fe and FeSn, at 1.7 and 2.6 times the measured."}, "notes": ["BoltzTraP2 interpolated the bands from 862 irreducible k-points. The sums over the Fermi surface are at 300 K, without spin–orbit coupling. The plasma frequency is Drude's, unscreened. All electrons are taken to have one mean free path λ, which isn't calculated. Correlations that make electrons heavier are left out.", "These are the figures of the magnetic order that is given, and can change much with that order.", "The remaining notes are on the crystal's structure and ground state.", "Without a U, r²SCAN can turn an insulating oxide or halide with moments into a metal.", "r²SCAN can give a metal moments that are too large, or that the real one lacks, and can choose the wrong order."], "caution": "Some of these results are doubtful; see the notes after them.", "structure": {"cell": {"a": 12.761, "b": 3.653, "c": 10.675, "beta": 85.82}, "sites": [["Ag", "2a", 0, 0, 0], ["Ag", "4i", 0.118, 0, 0.6028], ["Ag", "4i", 0.3754, 0, 0.7462], ["Cl", "2d", 0, 0.5, 0.5], ["Cl", "4i", 0.2501, 0, 0.3388], ["Cl", "4i", 0.3665, 0, 1.0043], ["F", "4i", 0.0173, 0, 0.2348]], "relaxed_in": "r²SCAN", "starting_structure": "a calculated one from the Alexandria database"}, "values": {"plasma_frequency_eV": 1.69, "rms_fermi_velocity_1e5_m_per_s": 2.54, "resistivity_times_mean_free_path_1e-16_ohm_m2": 48.9, "lowest_plasma_frequency_eV": 0.05, "highest_plasma_frequency_eV": 2.89, "resistivity_times_mean_free_path_along_best_axis_1e-16_ohm_m2": 17.6, "resistivity_times_mean_free_path_along_worst_axis_1e-16_ohm_m2": null}, "ground_state": {"method": "r²SCAN", "program": "dft", "energy_above_hull_meV_per_atom": 21, "magnetic_order": "antiferromagnetic"}, "notes_on_the_results": {"notes": ["The plasma frequency is 2.89 eV along b, 0.50 along a and 0.05 normal to the ab plane, with a root mean square of 1.69. On their own k-mesh, these sums have 0.35 states per eV and atom at the Fermi level.", "The resistivity times λ is 17.6 × 10⁻¹⁶ Ω m² along b, 221 along a and 32000 normal to the ab plane, with a harmonic mean of 48.9. A product of over 999 isn't given as a value, since it is only rough, and the k-mesh's noise can make it far too low.", "A plasma frequency under 0.2 eV may be mostly the k-mesh's noise.", "Its free electrons move almost only along one direction. Such a metal often opens a gap by a Peierls distortion, which needs a larger cell or less symmetry than the relaxation allows."]}, "run_times": {"this_property": ["r²SCAN single point with band energies, 14 runs (24 atoms, 200 k-points, spin-polarised): from 54 s to 1.9 min (both of those: bands at 160 k-points) on 16 vCPUs, summing to 20 min.", "BoltzTraP2, band interpolation and Boltzmann transport, 4 runs (24 atoms): from 3 s (14 bands, 50 irreducible k-points) to 6 s (16 bands, 862 irreducible k-points) on 4 vCPUs, summing to 16 s.", "Together these used 5.4 vCPU-hours."]}}